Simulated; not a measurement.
{"formula": "Ca3Ru2Ga9", "space_group": "Immm", "property": "Bader charges", "method": {"name": "r²SCAN, with Bader's analysis of the density", "program": "our DFT code", "known_error": "In our tests on over 100 crystals, our DFT code's and VASP's mean charges of an element differed by 0.01 e in the median, and by about 0.3 e at most, in perchlorates, where our DFT code's match a calculation with all the electrons."}, "notes": ["Sites are numbered by element in the order of the structure's list, and are given only where an element's atoms differ by 0.05 e or more.", "A Bader charge is not an oxidation state: in a salt it's usually smaller, and in an alloy it also counts how the atoms share the space.", "Our own script averages the atoms' charges, and gives any maximum of the density on a bond between two like atoms of a non-metal or metalloid to those atoms.", "Electrons between the atoms, as in an electride, count as an atom's unless the density has a maximum there."], "structure": {"cell": {"a": 4.218, "b": 9.503, "c": 12.629}, "sites": [["Ca", "2a", 0, 0, 0], ["Ca", "4i", 0, 0, 0.2993], ["Ru", "4h", 0, 0.179, 0.5], ["Ga", "2d", 0.5, 0, 0.5], ["Ga", "8l", 0, 0.284, 0.128], ["Ga", "8l", 0, 0.3584, 0.3437]], "relaxed_in": "r²SCAN", "starting_structure": "a calculated one from the Alexandria database"}, "values": {"mean_charges_e": {"Ca": 1.34, "Ru": -0.78, "Ga": -0.27}, "charges_of_unlike_sites_e": {"Ga1": 0.08, "Ga2": -0.24, "Ga3": -0.39}, "mean_basin_volumes_Å3": {"Ca": 13.3, "Ru": 20.6, "Ga": 19.1}}, "ground_state": {"method": "r²SCAN", "program": "our DFT code", "energy_above_hull_meV_per_atom": 72, "magnetic_order": "none"}, "run_times": {"this_property": ["Our DFT code, r²SCAN single point with Bader charges (14 atoms, 400 k-points): 21 s on 16 vCPUs (Intel Xeon)."]}}